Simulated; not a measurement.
{"material": "Ru on GaP(001)", "family": "semiconductors under one contact", "design": {"semiconductor": "GaP", "face": "(001)", "contact": "Ru"}, "name": "Ru on GaP(001)", "semiconductor": "GaP", "semiconductor_face": "(001)", "contact": "Ru", "contact_structure": "hcp", "contact_space_group": "P6_3/mmc", "spin": "none, so any magnetic order is left out", "terminating_element": null, "segregated_element": null, "method": "Periodic cells of alternating semiconductor and contact, each with two interfaces and its own orientation of the contact, which takes the strain. The learned potential PET-MAD chose each cell's endings and arrangement. Our DFT code then relaxed all but the semiconductor's middle in r²SCAN (PAW, 480 eV). A barrier joins r²SCAN's Fermi level to the bulk's HSE06 band edges through the electrostatic potential in that middle, with spin–orbit coupling in the valence edge. It and the interface energy are means of the cell's two interfaces. The interface energy is against the bulk semiconductor and the strained contact, whose strain energy is the learned potential's, at the chemical potentials given, which are in the middle of any range that is left free, and against the pure element for any added atoms. That with no reservoir has each cell at the potentials that favour it least, of those that the two crystals allow. A relaxation has settled once its forces are under 0.12 eV/Å and the next step promises under 0.03 eV, or once they are under 0.35 eV/Å and two steps have gained under 0.03 eV.", "check_against_measurements": {"summary": "The calculated electron barriers were compared with 84 published values, for cleanly laid metals and a few silicides on 16 semiconductors, and their difference between two semiconductors under one contact was 0.42 eV off (root mean square), or 0.38 eV without two partly finished cases. Diamond, SiC, GaN and ZnO were then set aside, as their barriers had been 0.6 to 1.2 eV off in separate checks of changing the contact, and on the other eleven it was 0.30 eV off, against 0.58 eV for predicting none, with barriers that were 0.16 eV too low on average, and nearly 0.4 eV on ZnS, ZnTe and CdTe. The difference between two contacts on one III–V crystal was worse than predicting none, and so was that between two nitrides or other such compounds on Si or Ge. On Ge, counting a later comparison, six of the seven contacts that were calculated under 0.35 eV measure 0.49 to 0.60. The ordered alloys, InAs, GaSb, AlSb, AlP, BP, BAs, BeTe, CdSe, the polar faces of CdS, compound contacts on any of these but Si and Ge, hole barriers, interface energies and the effect of changing the face are unchecked.", "properties": {"electron barrier": {"bar": "missed, with an error in a change of 0.42 eV, against a bar of 0.40 and 1.50 for predicting no change, once two partly finished cases are counted", "least_change_taken_as_resolved": "0.45 eV"}}, "failed": {"a barrier's change between two contacts on one III–V crystal": "an error in a change of 0.22 eV, against a bar of 0.40 and 0.17 for predicting no change", "a barrier's change between two nitrides or other such compounds on Si or Ge": "an error in a change of 0.36 eV, against a bar of 0.40 and 0.26 for predicting no change"}}, "notes": ["every interface is clean and at 0 K; the search lets the outer 3 to 4 Å of each crystal mix, which for a reactive metal can take up most or all of the contact, as that may be only 11 Å thick", "the search is short and can miss the lowest arrangement, and the barriers have no image lowering or band bending", "the k-mesh is shifted to leave out the zone's centre, so states at a band's very edge aren't sampled; a negative barrier means that the Fermi level lies in the band, and its size is rough", "VASP supplied the band edges' small steps from the k-mesh to the true extrema, and the spin–orbit shift"], "caution": "Some of these results are doubtful; see the notes after them.", "electron_barrier_eV": 1.26, "hole_barrier_eV": 0.97, "hse06_band_gap_eV": 2.23, "interface_energy_J_per_m2": 1.17, "interface_energy_with_no_reservoir_J_per_m2": 1.52, "values_are": "means over the cells", "cells_without_a_result": 0, "barrier_standard_error_eV": 0.11, "barrier_standard_error_is": "from the difference between a cell's two interfaces", "chemical_potentials_against_the_elements_eV": {"Ga": -0.53, "P": -0.53, "Ru": 0.0}, "cells": [{"contact_face": "(0001)", "contact_strains_percent": [0.8, -3.0], "area_angstrom2": 74.3, "formula": "Ga40P47Ru95", "electron_barrier_eV": 1.14, "hole_barrier_eV": 1.1, "interface_energy_J_per_m2": 1.3, "rough_electron_barriers_at_the_semiconductors_upper_and_lower_faces_from_the_field_in_its_middle_eV": [0.98, 1.29], "k_mesh": [6, 2, 1], "largest_force_eV_per_angstrom": 0.034, "relaxation_settled": true, "thickest_mixed_layer_angstrom": 0.8, "contact_atoms": 95, "contact_atoms_over_3.6_angstrom_from_the_semiconductors": 68, "structure_from_the_learned_potential": {"lattice_angstrom": [[3.854, 3.854, 0.0], [-11.561, 7.707, 0.0], [3.322, -2.776, 40.306]], "species": ["Ru", "Ru", "Ru", "Ru", "Ru", "Ru", "Ru", "Ru", "Ru", "Ru", "Ru", "Ru", "Ru", "Ru", "Ru", "Ru", "Ru", "Ru", "Ru", "Ru", "Ru", "Ru", "Ru", "Ru", "P", "P", "P", "P", "P", "P", "Ru", "Ga", "Ga", "Ga", "Ga", "Ga", "P", "P", "P", "P", "P", "Ga", "Ga", "Ga", "Ga", "Ga", "P", "P", "P", "P", "P", "Ga", "Ga", "Ga", "Ga", "Ga", "P", "P", "P", "P", "P", "Ga", "Ga", "Ga", "Ga", "Ga", "P", "P", "P", "P", "P", "Ga", "Ga", "Ga", "Ga", "Ga", "P", "P", "P", "P", "P", "Ga", "Ga", "Ga", "Ga", "Ga", "P", "P", "P", "P", "P", "Ga", "Ga", "Ga", "Ga", "Ga", "P", "P", "P", "P", "P", "Ga", "Ga", "Ga", "Ga", "Ga", "P", "P", "P", "P", "P", "Ru", "Ru", "Ru", "Ru", "Ru", "Ru", "Ru", "Ru", "Ru", "Ru", "P", "Ru", "Ru", "Ru", "Ru", "Ru", "Ru", "Ru", "Ru", "Ru", "Ru", "Ru", "Ru", "Ru", "Ru", "Ru", "Ru", "Ru", "Ru", "Ru", "Ru", "Ru", "Ru", "Ru", "Ru", "Ru", "Ru", "Ru", "Ru", "Ru", "Ru", "Ru", "Ru", "Ru", "Ru", "Ru", "Ru", "Ru", "Ru", "Ru", "Ru", "Ru", "Ru", "Ru", "Ru", "Ru", "Ru", "Ru", "Ru", "Ru", "Ru", "Ru", "Ru", "Ru", "Ru", "Ru", "Ru", "Ru", "Ru", "Ru", "Ru"], "cartesian_positions_angstrom": [[-1.461, 3.597, -14.378], [0.492, 5.498, -14.366], [-2.08, 6.192, -14.353], [-4.679, 6.788, -14.317], [-4.028, 4.194, -14.323], [-0.76, 1.044, -14.31], [-5.288, 9.368, -14.295], [-9.828, 8.081, -14.287], [-7.217, 7.436, -14.287], [-7.875, 10.031, -14.276], [1.116, 2.921, -14.325], [-6.579, 4.884, -14.254], [1.596, 4.369, -12.292], [-2.89, 3.058, -12.184], [-6.779, 8.925, -12.234], [-8.69, 7.013, -12.235], [-1.031, 5.076, -12.304], [-3.537, 5.703, -12.255], [-5.496, 3.762, -12.147], [-9.343, 9.569, -12.179], [-4.196, 8.324, -12.075], [-6.167, 6.376, -12.056], [-0.339, 2.568, -12.188], [-11.278, 7.682, -11.916], [-3.867, 4.176, -10.46], [-4.388, 6.772, -10.403], [0.418, 5.021, -10.435], [-7.701, 9.859, -10.336], [-7.883, 5.969, -10.31], [0.045, 1.573, -10.184], [-1.572, 3.948, -9.923], [-2.001, 6.41, -9.671], [-9.594, 9.598, -8.886], [-1.849, 1.695, -8.703], [-5.867, 9.697, -8.812], [-6.002, 5.95, -8.813], [-5.799, 3.901, -7.642], [-1.874, 3.815, -7.578], [-9.617, 7.73, -7.455], [-5.834, 7.802, -7.428], [1.923, 3.705, -7.388], [-7.686, 11.562, -6.098], [-3.823, 7.707, -6.161], [-7.727, 7.717, -6.074], [-0.046, 3.843, -6.112], [-3.839, 3.859, -6.235], [0.0, 1.927, -4.769], [-7.708, 5.781, -4.769], [-7.708, 9.634, -4.769], [0.0, 5.781, -4.769], [-3.854, 5.781, -4.769], [-5.781, 9.634, -3.406], [-1.927, 5.781, -3.406], [-5.781, 5.781, -3.406], [1.927, 1.927, -3.406], [-1.927, 1.927, -3.406], [-9.634, 7.708, -2.044], [-1.927, 7.708, -2.044], [-5.781, 7.708, -2.044], [1.927, 3.854, -2.044], [-1.927, 3.854, -2.044], [-3.854, 7.708, -0.681], [0.0, 3.854, -0.681], [-3.854, 3.854, -0.681], [-7.708, 7.708, -0.681], [3.854, 3.854, -0.681], [-7.708, 5.781, 0.681], [0.0, 5.781, 0.681], [-3.854, 5.781, 0.681], [-7.708, 9.634, 0.681], [0.0, 1.927, 0.681], [-1.927, 5.781, 2.044], [-9.634, 9.634, 2.044], [-1.927, 1.927, 2.044], [-5.781, 5.781, 2.044], [-5.781, 9.634, 2.044], [-1.927, 7.708, 3.406], [1.927, 3.854, 3.406], [-1.927, 3.854, 3.406], [-5.781, 7.708, 3.406], [-9.634, 7.708, 3.406], [0.0, 3.854, 4.769], [-7.708, 7.708, 4.769], [3.854, 3.854, 4.769], [-3.854, 3.854, 4.769], [-3.854, 7.708, 4.769], [0.001, 5.787, 6.151], [-7.717, 9.637, 6.131], [-0.006, 1.925, 6.136], [-3.838, 5.778, 6.148], [-7.708, 5.772, 6.125], [-5.783, 9.644, 7.469], [-5.78, 5.768, 7.476], [-9.645, 9.616, 7.489], [-1.92, 1.95, 7.505], [-1.914, 5.78, 7.528], [-5.842, 7.709, 8.807], [1.897, 3.848, 8.828], [-9.608, 7.686, 8.872], [-5.759, 3.868, 8.886], [-1.9, 3.861, 8.932], [-3.916, 7.753, 10.109], [-7.733, 11.47, 10.135], [-7.697, 7.686, 10.265], [0.042, 3.887, 10.273], [-3.84, 3.853, 10.269], [-3.994, 5.946, 11.658], [0.102, 1.67, 11.712], [-7.884, 5.703, 11.7], [-7.742, 9.633, 11.748], [-0.057, 5.874, 11.831], [0.559, 3.711, 12.734], [-1.808, 2.121, 12.866], [-3.767, 4.12, 12.918], [-2.083, 6.471, 12.987], [-7.313, 7.722, 12.973], [-5.8, 10.106, 13.041], [-6.066, 5.403, 13.022], [3.266, 3.66, 13.145], [-9.679, 8.95, 13.116], [-4.619, 7.629, 13.061], [-1.506, 4.268, 13.566], [-5.395, 4.18, 15.167], [-6.038, 6.851, 15.169], [1.67, 4.815, 15.183], [-8.658, 7.49, 15.215], [-3.522, 6.135, 15.164], [-6.732, 9.336, 15.276], [-0.269, 2.897, 15.278], [-4.075, 8.84, 15.217], [-9.24, 10.07, 15.34], [-0.876, 5.575, 15.329], [-11.148, 8.106, 15.356], [-2.86, 3.535, 15.364], [-5.204, 9.817, 17.36], [-6.458, 5.321, 17.36], [-7.137, 7.856, 17.393], [-4.54, 7.264, 17.33], [-2.022, 6.588, 17.378], [0.597, 5.927, 17.436], [-0.723, 1.445, 17.397], [-3.938, 4.674, 17.378], [-1.326, 4.026, 17.396], [1.21, 3.384, 17.408], [-7.752, 10.447, 17.414], [-9.661, 8.543, 17.446], [-4.103, 8.726, 19.517], [-5.401, 4.217, 19.53], [-6.023, 6.794, 19.518], [-3.476, 6.154, 19.534], [-0.91, 5.514, 19.551], [1.666, 4.862, 19.568], [-11.172, 8.086, 19.551], [-2.83, 3.593, 19.546], [-0.266, 2.937, 19.558], [-9.246, 10.019, 19.562], [-6.673, 9.349, 19.541], [-8.6, 7.427, 19.545], [-5.187, 9.797, 21.681], [-6.477, 5.307, 21.681], [-7.112, 7.869, 21.692], [-4.548, 7.239, 21.682], [-1.988, 6.592, 21.708], [0.579, 5.958, 21.693], [-0.699, 1.455, 21.694], [-3.914, 4.671, 21.698], [-1.345, 4.027, 21.698], [1.221, 3.383, 21.701], [-7.753, 10.442, 21.681], [-9.687, 8.518, 21.683], [-4.104, 8.716, 23.844], [-5.394, 4.23, 23.847], [-6.026, 6.782, 23.841], [-3.47, 6.156, 23.852], [-0.89, 5.507, 23.864], [1.668, 4.885, 23.826], [-11.18, 8.073, 23.819], [-2.832, 3.583, 23.848], [-0.264, 2.935, 23.848], [-9.244, 10.009, 23.808], [-6.658, 9.356, 23.824], [-8.603, 7.432, 23.82]]}, "structure_relaxed_in_r2scan": {"lattice_angstrom": [[3.854, 3.854, 0.0], [-11.561, 7.707, 0.0], [3.339, -2.77, 40.29]], "species": ["Ru", "Ru", "Ru", "Ru", "Ru", "Ru", "Ru", "Ru", "Ru", "Ru", "Ru", "Ru", "Ru", "Ru", "Ru", "Ru", "Ru", "Ru", "Ru", "Ru", "Ru", "Ru", "Ru", "Ru", "P", "P", "P", "P", "P", "P", "Ru", "Ga", "Ga", "Ga", "Ga", "Ga", "P", "P", "P", "P", "P", "Ga", "Ga", "Ga", "Ga", "Ga", "P", "P", "P", "P", "P", "Ga", "Ga", "Ga", "Ga", "Ga", "P", "P", "P", "P", "P", "Ga", "Ga", "Ga", "Ga", "Ga", "P", "P", "P", "P", "P", "Ga", "Ga", "Ga", "Ga", "Ga", "P", "P", "P", "P", "P", "Ga", "Ga", "Ga", "Ga", "Ga", "P", "P", "P", "P", "P", "Ga", "Ga", "Ga", "Ga", "Ga", "P", "P", "P", "P", "P", "Ga", "Ga", "Ga", "Ga", "Ga", "P", "P", "P", "P", "P", "Ru", "Ru", "Ru", "Ru", "Ru", "Ru", "Ru", "Ru", "Ru", "Ru", "P", "Ru", "Ru", "Ru", "Ru", "Ru", "Ru", "Ru", "Ru", "Ru", "Ru", "Ru", "Ru", "Ru", "Ru", "Ru", "Ru", "Ru", "Ru", "Ru", "Ru", "Ru", "Ru", "Ru", "Ru", "Ru", "Ru", "Ru", "Ru", "Ru", "Ru", "Ru", "Ru", "Ru", "Ru", "Ru", "Ru", "Ru", "Ru", "Ru", "Ru", "Ru", "Ru", "Ru", "Ru", "Ru", "Ru", "Ru", "Ru", "Ru", "Ru", "Ru", "Ru", "Ru", "Ru", "Ru", "Ru", "Ru", "Ru", "Ru", "Ru"], "cartesian_positions_angstrom": [[-1.468, 3.583, -14.373], [0.5, 5.494, -14.359], [-2.09, 6.179, -14.352], [-4.686, 6.77, -14.35], [-4.043, 4.173, -14.326], [-0.772, 1.029, -14.336], [-5.304, 9.353, -14.298], [-9.825, 8.078, -14.294], [-7.216, 7.426, -14.304], [-7.879, 10.006, -14.303], [1.125, 2.918, -14.333], [-6.58, 4.879, -14.253], [1.589, 4.361, -12.286], [-2.894, 3.048, -12.161], [-6.802, 8.917, -12.248], [-8.711, 7.002, -12.258], [-1.031, 5.068, -12.303], [-3.561, 5.674, -12.271], [-5.516, 3.729, -12.163], [-9.354, 9.567, -12.185], [-4.21, 8.32, -12.09], [-6.183, 6.368, -12.068], [-0.342, 2.537, -12.205], [-11.292, 7.659, -11.912], [-3.855, 4.198, -10.466], [-4.415, 6.748, -10.439], [0.445, 4.977, -10.433], [-7.687, 9.84, -10.328], [-7.894, 5.959, -10.316], [0.031, 1.536, -10.188], [-1.536, 3.946, -9.91], [-1.984, 6.409, -9.69], [-9.606, 9.611, -8.91], [-1.848, 1.731, -8.687], [-5.876, 9.709, -8.801], [-6.01, 5.946, -8.813], [-5.805, 3.898, -7.643], [-1.87, 3.839, -7.557], [-9.611, 7.751, -7.459], [-5.832, 7.803, -7.43], [1.932, 3.716, -7.395], [-7.68, 11.562, -6.102], [-3.826, 7.702, -6.164], [-7.725, 7.716, -6.08], [-0.041, 3.845, -6.114], [-3.836, 3.865, -6.232], [0.0, 1.927, -4.769], [-7.708, 5.781, -4.769], [-7.708, 9.634, -4.769], [0.0, 5.781, -4.769], [-3.854, 5.781, -4.769], [-5.781, 9.634, -3.406], [-1.927, 5.781, -3.406], [-5.781, 5.781, -3.406], [1.927, 1.927, -3.406], [-1.927, 1.927, -3.406], [-9.634, 7.708, -2.044], [-1.927, 7.708, -2.044], [-5.781, 7.708, -2.044], [1.927, 3.854, -2.044], [-1.927, 3.854, -2.044], [-3.854, 7.708, -0.681], [0.0, 3.854, -0.681], [-3.854, 3.854, -0.681], [-7.708, 7.708, -0.681], [3.854, 3.854, -0.681], [-7.708, 5.781, 0.681], [0.0, 5.781, 0.681], [-3.854, 5.781, 0.681], [-7.708, 9.634, 0.681], [0.0, 1.927, 0.681], [-1.927, 5.781, 2.044], [-9.634, 9.634, 2.044], [-1.927, 1.927, 2.044], [-5.781, 5.781, 2.044], [-5.781, 9.634, 2.044], [-1.927, 7.708, 3.406], [1.927, 3.854, 3.406], [-1.927, 3.854, 3.406], [-5.781, 7.708, 3.406], [-9.634, 7.708, 3.406], [0.0, 3.854, 4.769], [-7.708, 7.708, 4.769], [3.854, 3.854, 4.769], [-3.854, 3.854, 4.769], [-3.854, 7.708, 4.769], [-0.006, 5.788, 6.147], [-7.722, 9.639, 6.126], [-0.014, 1.929, 6.13], [-3.844, 5.781, 6.144], [-7.71, 5.773, 6.125], [-5.791, 9.64, 7.469], [-5.784, 5.772, 7.482], [-9.654, 9.626, 7.482], [-1.93, 1.962, 7.504], [-1.923, 5.785, 7.53], [-5.858, 7.712, 8.816], [1.887, 3.863, 8.82], [-9.63, 7.695, 8.85], [-5.771, 3.872, 8.888], [-1.917, 3.87, 8.937], [-3.925, 7.742, 10.105], [-7.743, 11.491, 10.122], [-7.736, 7.7, 10.261], [0.034, 3.908, 10.264], [-3.862, 3.839, 10.282], [-3.991, 5.983, 11.648], [0.095, 1.648, 11.714], [-7.889, 5.712, 11.655], [-7.714, 9.654, 11.705], [-0.061, 5.891, 11.866], [0.545, 3.718, 12.699], [-1.808, 2.123, 12.876], [-3.77, 4.158, 12.946], [-2.072, 6.494, 13.049], [-7.314, 7.757, 13.042], [-5.804, 10.074, 13.011], [-6.083, 5.421, 13.02], [3.215, 3.631, 13.156], [-9.71, 8.916, 13.132], [-4.625, 7.627, 13.098], [-1.488, 4.292, 13.528], [-5.368, 4.18, 15.162], [-6.04, 6.817, 15.17], [1.712, 4.823, 15.181], [-8.683, 7.428, 15.202], [-3.494, 6.138, 15.211], [-6.682, 9.358, 15.323], [-0.262, 2.876, 15.276], [-4.058, 8.805, 15.281], [-9.2, 10.069, 15.344], [-0.865, 5.54, 15.342], [-11.174, 8.069, 15.369], [-2.843, 3.515, 15.353], [-5.177, 9.814, 17.378], [-6.44, 5.311, 17.366], [-7.127, 7.846, 17.389], [-4.54, 7.243, 17.332], [-1.999, 6.586, 17.39], [0.604, 5.927, 17.428], [-0.703, 1.442, 17.403], [-3.907, 4.664, 17.383], [-1.317, 4.006, 17.4], [1.23, 3.37, 17.399], [-7.742, 10.439, 17.425], [-9.658, 8.517, 17.434], [-4.089, 8.714, 19.542], [-5.384, 4.217, 19.513], [-6.018, 6.784, 19.504], [-3.463, 6.147, 19.538], [-0.896, 5.505, 19.545], [1.674, 4.851, 19.529], [-11.157, 8.079, 19.538], [-2.817, 3.58, 19.543], [-0.248, 2.939, 19.554], [-9.242, 9.999, 19.547], [-6.66, 9.344, 19.541], [-8.584, 7.427, 19.532], [-5.173, 9.798, 21.672], [-6.47, 5.306, 21.678], [-7.108, 7.868, 21.704], [-4.541, 7.232, 21.667], [-1.974, 6.592, 21.715], [0.585, 5.952, 21.692], [-0.695, 1.451, 21.68], [-3.904, 4.662, 21.695], [-1.336, 4.023, 21.679], [1.234, 3.38, 21.707], [-7.748, 10.446, 21.677], [-9.683, 8.517, 21.694], [-4.094, 8.704, 23.861], [-5.383, 4.227, 23.836], [-6.024, 6.782, 23.834], [-3.462, 6.146, 23.843], [-0.882, 5.501, 23.865], [1.679, 4.874, 23.809], [-11.173, 8.065, 23.821], [-2.824, 3.576, 23.846], [-0.248, 2.925, 23.842], [-9.231, 10.008, 23.811], [-6.649, 9.351, 23.818], [-8.594, 7.427, 23.812]]}}, {"contact_face": "(10-10)", "contact_strains_percent": [6.2, 1.1], "area_angstrom2": 74.3, "formula": "Ga40P47Ru70", "electron_barrier_eV": 1.19, "hole_barrier_eV": 1.04, "interface_energy_J_per_m2": 0.99, "rough_electron_barriers_at_the_semiconductors_upper_and_lower_faces_from_the_field_in_its_middle_eV": [1.53, 0.85], "depth_of_the_deepest_atom_whose_bonding_differs_from_the_bulks_angstrom": 4.1, "k_mesh": [4, 4, 1], "largest_force_eV_per_angstrom": 0.106, "relaxation_settled": true, "thickest_mixed_layer_angstrom": 2.2, "contact_atoms": 70, "contact_atoms_over_3.6_angstrom_from_the_semiconductors": 36, "structure_from_the_learned_potential": {"lattice_angstrom": [[3.854, 7.707, 0.0], [-7.707, 3.854, 0.0], [1.105, 2.865, 35.811]], "species": ["Ru", "Ru", "Ru", "Ru", "Ru", "Ru", "Ru", "Ru", "Ru", "Ru", "Ru", "Ru", "P", "P", "P", "Ru", "P", "Ru", "Ru", "P", "Ru", "Ga", "Ga", "Ga", "Ru", "Ga", "P", "P", "P", "P", "P", "Ga", "Ga", "Ga", "Ga", "Ga", "Ga", "P", "P", "P", "P", "P", "Ga", "Ga", "Ga", "Ga", "Ga", "P", "P", "P", "P", "P", "Ga", "Ga", "Ga", "Ga", "Ga", "P", "P", "P", "P", "P", "Ga", "Ga", "Ga", "Ga", "Ga", "P", "P", "P", "P", "P", "Ga", "Ga", "Ga", "Ga", "Ga", "P", "P", "P", "P", "P", "Ga", "Ga", "Ga", "Ga", "Ga", "P", "P", "P", "P", "P", "Ga", "Ga", "Ga", "Ga", "Ga", "P", "P", "Ru", "Ru", "P", "Ru", "P", "P", "P", "Ru", "Ru", "P", "Ru", "Ru", "Ru", "Ru", "Ru", "Ru", "Ru", "Ru", "Ru", "Ru", "Ru", "Ru", "Ru", "Ru", "Ru", "Ru", "Ru", "Ru", "Ru", "Ru", "Ru", "Ru", "Ru", "Ru", "Ru", "Ru", "Ru", "Ru", "Ru", "Ru", "Ru", "Ru", "Ru", "Ru", "Ru", "Ru", "Ru", "Ru", "Ru", "Ru", "Ru", "Ru", "Ru", "Ru", "Ru", "Ru", "Ru", "Ru"], "cartesian_positions_angstrom": [[1.999, 4.438, -12.59], [-3.08, 3.857, -12.656], [3.323, 7.085, -12.545], [-6.976, 5.712, -12.562], [-1.834, 6.377, -12.511], [-0.592, 8.891, -12.484], [-4.433, 6.02, -11.902], [-3.144, 8.646, -11.826], [-5.659, 3.473, -11.726], [-1.84, 1.58, -11.714], [-0.496, 4.09, -11.71], [0.713, 6.714, -11.697], [2.695, 5.804, -10.657], [-3.606, 2.884, -10.679], [-0.12, 2.217, -10.227], [-2.671, 4.901, -9.964], [-3.62, 7.008, -10.053], [-5.839, 7.434, -9.97], [-1.466, 7.565, -9.904], [-0.393, 5.586, -9.976], [3.581, 7.719, -9.647], [-5.402, 4.978, -9.61], [0.87, 8.431, -9.6], [-2.209, 9.86, -9.537], [-0.369, 3.873, -8.497], [1.696, 5.406, -8.172], [-5.961, 3.694, -7.701], [-2.607, 3.28, -8.141], [1.981, 7.586, -7.597], [-5.787, 7.036, -7.552], [-1.844, 7.751, -7.501], [0.045, 7.741, -6.122], [-4.005, 3.803, -6.222], [-3.882, 7.736, -6.179], [-0.003, 0.006, -6.135], [-0.028, 3.837, -6.064], [-1.989, 5.504, -7.562], [-3.854, 1.927, -4.769], [-3.854, 5.781, -4.769], [-3.854, 9.634, -4.769], [0.0, 1.927, -4.769], [0.0, 5.781, -4.769], [1.927, 5.781, -3.406], [-1.927, 1.927, -3.406], [-1.927, 5.781, -3.406], [-1.927, 9.634, -3.406], [-5.781, 5.781, -3.406], [1.927, 7.708, -2.044], [-1.927, 3.854, -2.044], [-1.927, 7.708, -2.044], [-5.781, 3.854, -2.044], [1.927, 3.854, -2.044], [-3.854, 7.708, -0.681], [0.0, 0.0, -0.681], [0.0, 3.854, -0.681], [0.0, 7.708, -0.681], [-3.854, 3.854, -0.681], [-3.854, 9.634, 0.681], [0.0, 1.927, 0.681], [0.0, 5.781, 0.681], [0.0, 9.634, 0.681], [-3.854, 5.781, 0.681], [-1.927, 5.781, 2.044], [-1.927, 9.634, 2.044], [-5.781, 5.781, 2.044], [1.927, 5.781, 2.044], [-1.927, 1.927, 2.044], [-1.927, 7.708, 3.406], [-5.781, 3.854, 3.406], [1.927, 3.854, 3.406], [1.927, 7.708, 3.406], [-1.927, 3.854, 3.406], [0.0, 3.854, 4.769], [0.0, 7.708, 4.769], [-3.854, 3.854, 4.769], [-3.854, 7.708, 4.769], [-3.854, 11.561, 4.769], [0.008, 5.782, 6.109], [0.022, 9.62, 6.149], [-3.902, 5.79, 6.126], [-3.814, 9.624, 6.119], [-0.029, 1.937, 6.144], [-1.947, 5.805, 7.428], [1.96, 5.762, 7.447], [-1.892, 9.583, 7.515], [-5.833, 5.834, 7.523], [-1.927, 1.916, 7.565], [-5.806, 3.85, 8.806], [-1.995, 3.927, 8.848], [2.032, 7.629, 8.885], [-1.934, 7.649, 8.889], [1.92, 3.913, 8.901], [0.072, 7.254, 10.109], [-3.978, 4.26, 10.186], [-0.077, 4.302, 10.158], [-3.708, 11.173, 10.31], [-3.87, 7.688, 10.441], [-3.417, 2.666, 11.958], [-0.463, 1.073, 12.128], [-0.116, 5.824, 12.202], [-4.662, 5.775, 12.201], [1.194, 3.402, 12.237], [-3.105, 9.498, 12.234], [-1.278, 7.963, 12.267], [-2.4, 5.303, 12.296], [2.291, 6.153, 12.281], [-1.238, 3.232, 12.493], [1.117, 8.278, 12.505], [-5.541, 3.638, 12.715], [1.825, 4.726, 14.037], [0.677, 2.106, 14.041], [-3.36, 4.109, 14.032], [3.169, 7.303, 14.063], [-2.027, 6.712, 14.102], [-0.854, 9.278, 14.103], [-1.999, 1.87, 14.829], [0.562, 7.026, 14.842], [-0.726, 4.384, 14.85], [-3.351, 8.901, 14.938], [-4.557, 6.378, 14.93], [-5.879, 3.781, 14.982], [2.454, 6.048, 16.449], [-1.358, 7.981, 16.428], [1.191, 3.469, 16.429], [-2.645, 5.369, 16.438], [-0.101, 0.903, 16.449], [-3.915, 2.836, 16.446], [-0.094, 5.717, 17.132], [-3.94, 7.637, 17.142], [-1.361, 3.16, 17.118], [-5.214, 5.103, 17.139], [1.197, 8.292, 17.118], [-2.676, 10.187, 17.15], [1.828, 4.74, 18.694], [-2.015, 6.675, 18.707], [0.548, 2.186, 18.686], [-3.296, 4.099, 18.684], [3.12, 7.332, 18.696], [-0.725, 9.255, 18.692], [-0.743, 4.419, 19.449], [-4.593, 6.324, 19.445], [-2.014, 1.865, 19.457], [-5.865, 3.801, 19.446], [0.567, 7.014, 19.449], [-3.3, 8.94, 19.447], [1.196, 3.479, 20.996], [-2.668, 5.352, 21.012], [-0.078, 0.935, 21.016], [-3.938, 2.82, 21.035], [2.473, 6.012, 21.003], [-1.343, 8.027, 20.961], [-1.377, 3.159, 21.74], [-5.217, 5.092, 21.724], [1.198, 8.283, 21.743], [-2.652, 10.231, 21.718], [-0.092, 5.715, 21.681], [-3.952, 7.596, 21.659]]}, "structure_relaxed_in_r2scan": {"lattice_angstrom": [[3.854, 7.707, 0.0], [-7.707, 3.854, 0.0], [1.089, 2.865, 35.786]], "species": ["Ru", "Ru", "Ru", "Ru", "Ru", "Ru", "Ru", "Ru", "Ru", "Ru", "Ru", "Ru", "P", "P", "P", "Ru", "P", "Ru", "Ru", "P", "Ru", "Ga", "Ga", "Ga", "Ru", "Ga", "P", "P", "P", "P", "P", "Ga", "Ga", "Ga", "Ga", "Ga", "Ga", "P", "P", "P", "P", "P", "Ga", "Ga", "Ga", "Ga", "Ga", "P", "P", "P", "P", "P", "Ga", "Ga", "Ga", "Ga", "Ga", "P", "P", "P", "P", "P", "Ga", "Ga", "Ga", "Ga", "Ga", "P", "P", "P", "P", "P", "Ga", "Ga", "Ga", "Ga", "Ga", "P", "P", "P", "P", "P", "Ga", "Ga", "Ga", "Ga", "Ga", "P", "P", "P", "P", "P", "Ga", "Ga", "Ga", "Ga", "Ga", "P", "P", "Ru", "Ru", "P", "Ru", "P", "P", "P", "Ru", "Ru", "P", "Ru", "Ru", "Ru", "Ru", "Ru", "Ru", "Ru", "Ru", "Ru", "Ru", "Ru", "Ru", "Ru", "Ru", "Ru", "Ru", "Ru", "Ru", "Ru", "Ru", "Ru", "Ru", "Ru", "Ru", "Ru", "Ru", "Ru", "Ru", "Ru", "Ru", "Ru", "Ru", "Ru", "Ru", "Ru", "Ru", "Ru", "Ru", "Ru", "Ru", "Ru", "Ru", "Ru", "Ru", "Ru", "Ru", "Ru", "Ru"], "cartesian_positions_angstrom": [[2.015, 4.435, -12.561], [-3.058, 3.87, -12.638], [3.318, 7.069, -12.548], [-6.96, 5.726, -12.581], [-1.823, 6.39, -12.478], [-0.596, 8.884, -12.494], [-4.434, 6.029, -11.883], [-3.153, 8.666, -11.789], [-5.689, 3.488, -11.715], [-1.839, 1.598, -11.75], [-0.512, 4.091, -11.734], [0.761, 6.73, -11.676], [2.718, 5.826, -10.632], [-3.633, 2.861, -10.719], [-0.051, 2.19, -10.316], [-2.658, 4.858, -9.959], [-3.604, 6.982, -10.052], [-5.805, 7.447, -9.949], [-1.455, 7.531, -9.896], [-0.373, 5.559, -10.006], [3.593, 7.736, -9.592], [-5.361, 4.957, -9.628], [0.906, 8.422, -9.626], [-2.195, 9.85, -9.562], [-0.386, 3.845, -8.532], [1.712, 5.388, -8.163], [-5.962, 3.686, -7.698], [-2.624, 3.238, -8.174], [1.958, 7.561, -7.563], [-5.787, 7.003, -7.519], [-1.848, 7.728, -7.513], [0.026, 7.735, -6.114], [-3.968, 3.809, -6.235], [-3.87, 7.73, -6.185], [-0.007, 0.003, -6.135], [-0.009, 3.845, -6.098], [-1.983, 5.471, -7.57], [-3.854, 1.927, -4.769], [-3.854, 5.781, -4.769], [-3.854, 9.634, -4.769], [0.0, 1.927, -4.769], [0.0, 5.781, -4.769], [1.927, 5.781, -3.406], [-1.927, 1.927, -3.406], [-1.927, 5.781, -3.406], [-1.927, 9.634, -3.406], [-5.781, 5.781, -3.406], [1.927, 7.708, -2.044], [-1.927, 3.854, -2.044], [-1.927, 7.708, -2.044], [-5.781, 3.854, -2.044], [1.927, 3.854, -2.044], [-3.854, 7.708, -0.681], [0.0, 0.0, -0.681], [0.0, 3.854, -0.681], [0.0, 7.708, -0.681], [-3.854, 3.854, -0.681], [-3.854, 9.634, 0.681], [0.0, 1.927, 0.681], [0.0, 5.781, 0.681], [0.0, 9.634, 0.681], [-3.854, 5.781, 0.681], [-1.927, 5.781, 2.044], [-1.927, 9.634, 2.044], [-5.781, 5.781, 2.044], [1.927, 5.781, 2.044], [-1.927, 1.927, 2.044], [-1.927, 7.708, 3.406], [-5.781, 3.854, 3.406], [1.927, 3.854, 3.406], [1.927, 7.708, 3.406], [-1.927, 3.854, 3.406], [0.0, 3.854, 4.769], [0.0, 7.708, 4.769], [-3.854, 3.854, 4.769], [-3.854, 7.708, 4.769], [-3.854, 11.561, 4.769], [0.016, 5.784, 6.112], [0.025, 9.621, 6.152], [-3.893, 5.788, 6.121], [-3.815, 9.628, 6.113], [-0.026, 1.94, 6.148], [-1.941, 5.801, 7.431], [1.968, 5.774, 7.455], [-1.898, 9.587, 7.511], [-5.821, 5.835, 7.52], [-1.924, 1.918, 7.574], [-5.799, 3.852, 8.81], [-1.987, 3.928, 8.856], [2.047, 7.64, 8.897], [-1.947, 7.653, 8.882], [1.948, 3.917, 8.896], [0.067, 7.256, 10.092], [-3.968, 4.28, 10.187], [-0.051, 4.308, 10.15], [-3.692, 11.186, 10.334], [-3.855, 7.688, 10.436], [-3.438, 2.645, 11.968], [-0.421, 1.056, 12.196], [-0.128, 5.851, 12.19], [-4.639, 5.801, 12.224], [1.188, 3.376, 12.223], [-3.099, 9.471, 12.249], [-1.27, 7.943, 12.28], [-2.39, 5.313, 12.297], [2.292, 6.111, 12.302], [-1.259, 3.23, 12.484], [1.148, 8.283, 12.5], [-5.456, 3.601, 12.695], [1.798, 4.703, 14.034], [0.651, 2.147, 14.067], [-3.314, 4.137, 14.078], [3.137, 7.286, 14.085], [-2.034, 6.687, 14.11], [-0.849, 9.262, 14.101], [-2.002, 1.86, 14.812], [0.557, 7.009, 14.82], [-0.731, 4.381, 14.847], [-3.356, 8.888, 14.936], [-4.561, 6.377, 14.941], [-5.87, 3.792, 14.938], [2.462, 6.055, 16.44], [-1.356, 7.99, 16.424], [1.178, 3.447, 16.442], [-2.664, 5.358, 16.45], [-0.089, 0.911, 16.435], [-3.93, 2.827, 16.437], [-0.097, 5.712, 17.091], [-3.952, 7.633, 17.127], [-1.364, 3.153, 17.114], [-5.216, 5.088, 17.134], [1.195, 8.289, 17.109], [-2.676, 10.198, 17.124], [1.822, 4.754, 18.682], [-2.003, 6.681, 18.692], [0.536, 2.177, 18.68], [-3.295, 4.097, 18.679], [3.115, 7.322, 18.671], [-0.735, 9.244, 18.672], [-0.743, 4.42, 19.451], [-4.589, 6.338, 19.453], [-2.03, 1.848, 19.454], [-5.874, 3.78, 19.45], [0.57, 7.023, 19.436], [-3.302, 8.935, 19.439], [1.199, 3.481, 20.982], [-2.666, 5.361, 21.008], [-0.093, 0.917, 21.002], [-3.949, 2.818, 21.043], [2.484, 6.046, 20.985], [-1.343, 8.021, 20.943], [-1.383, 3.14, 21.721], [-5.232, 5.069, 21.71], [1.192, 8.283, 21.738], [-2.663, 10.208, 21.715], [-0.092, 5.732, 21.659], [-3.95, 7.616, 21.652]]}}, {"contact_face": "(10-10)", "contact_strains_percent": [0.8, -4.1], "area_angstrom2": 44.6, "formula": "Ga24P27Ru45", "electron_barrier_eV": 1.46, "hole_barrier_eV": 0.78, "interface_energy_J_per_m2": 1.12, "rough_electron_barriers_at_the_semiconductors_upper_and_lower_faces_from_the_field_in_its_middle_eV": [1.2, 1.71], "k_mesh": [6, 4, 1], "largest_force_eV_per_angstrom": 0.087, "relaxation_settled": true, "thickest_mixed_layer_angstrom": 1.0, "contact_atoms": 45, "contact_atoms_over_3.6_angstrom_from_the_semiconductors": 24, "structure_from_the_learned_potential": {"lattice_angstrom": [[3.854, 3.854, 0.0], [-7.707, 3.854, 0.0], [1.72, -0.763, 36.247]], "species": ["Ru", "Ru", "Ru", "Ru", "Ru", "Ru", "Ru", "Ru", "P", "Ru", "Ru", "Ru", "P", "P", "Ru", "Ga", "Ga", "Ga", "P", "P", "P", "Ga", "Ga", "Ga", "P", "P", "P", "Ga", "Ga", "Ga", "P", "P", "P", "Ga", "Ga", "Ga", "P", "P", "P", "Ga", "Ga", "Ga", "P", "P", "P", "Ga", "Ga", "Ga", "P", "P", "P", "Ga", "Ga", "Ga", "P", "P", "P", "Ga", "Ga", "Ga", "P", "Ru", "P", "P", "Ru", "Ru", "Ru", "Ru", "Ru", "Ru", "Ru", "Ru", "Ru", "Ru", "Ru", "Ru", "Ru", "Ru", "Ru", "Ru", "Ru", "Ru", "Ru", "Ru", "Ru", "Ru", "Ru", "Ru", "Ru", "Ru", "Ru", "Ru", "Ru", "Ru", "Ru", "Ru"], "cartesian_positions_angstrom": [[-4.19, 7.325, -13.796], [-6.082, 5.434, -13.766], [-3.224, 2.473, -13.583], [-1.256, 4.48, -13.578], [-3.682, 4.925, -12.969], [-0.748, 2.018, -12.877], [-5.707, 3.067, -12.788], [1.203, 3.891, -12.604], [3.295, 3.861, -11.511], [-2.284, 3.45, -11.293], [1.272, 1.41, -11.118], [-0.52, 5.507, -10.842], [-4.539, 3.946, -10.887], [-0.082, 3.23, -10.721], [-3.425, 5.952, -10.551], [-2.537, 1.967, -9.073], [-5.32, 5.812, -8.835], [-1.8, 5.697, -8.691], [1.917, 3.924, -7.615], [-5.741, 3.879, -7.467], [-1.974, 3.736, -7.461], [-3.854, 3.854, -6.081], [-0.018, 0.038, -6.172], [0.015, 3.818, -6.17], [-3.854, 5.781, -4.769], [0.0, 1.927, -4.769], [-3.854, 1.927, -4.769], [-1.927, 1.927, -3.406], [-1.927, 5.781, -3.406], [1.927, 1.927, -3.406], [-1.927, 3.854, -2.044], [-5.781, 3.854, -2.044], [1.927, 3.854, -2.044], [0.0, 0.0, -0.681], [0.0, 3.854, -0.681], [-3.854, 3.854, -0.681], [0.0, 1.927, 0.681], [-3.854, 1.927, 0.681], [-3.854, 5.781, 0.681], [-1.927, 5.781, 2.044], [1.927, 1.927, 2.044], [-1.927, 1.927, 2.044], [-5.781, 3.854, 3.406], [1.927, 3.854, 3.406], [-1.927, 3.854, 3.406], [0.0, 3.854, 4.769], [-3.854, 3.854, 4.769], [0.0, 0.0, 4.769], [-3.86, 1.937, 6.128], [-3.812, 5.769, 6.136], [-0.027, 1.925, 6.141], [-5.761, 5.78, 7.431], [-1.965, 2.025, 7.522], [-1.892, 5.704, 7.548], [1.83, 3.876, 8.736], [-5.779, 3.835, 8.798], [-1.911, 3.855, 9.024], [3.76, 3.882, 9.93], [0.123, 3.782, 10.286], [-4.926, 3.521, 10.929], [-3.771, 5.827, 11.271], [-2.376, 4.016, 11.356], [0.217, 1.619, 11.699], [-3.31, 1.889, 11.713], [0.384, 3.671, 12.916], [-2.444, 6.514, 12.976], [-4.351, 4.651, 13.156], [-1.523, 1.792, 13.154], [0.932, 1.246, 13.881], [2.827, 3.196, 13.944], [-3.945, 2.209, 13.97], [-1.959, 4.19, 14.009], [1.383, 4.639, 15.485], [-0.509, 2.721, 15.484], [-5.356, 3.681, 15.502], [-3.416, 5.619, 15.515], [-0.052, 0.313, 16.247], [1.884, 2.25, 16.252], [-2.934, 3.198, 16.258], [-1.011, 5.125, 16.3], [-4.386, 4.645, 17.824], [0.435, 3.674, 17.862], [-2.462, 6.581, 17.844], [-1.492, 1.756, 17.836], [-1.973, 4.16, 18.66], [2.843, 3.2, 18.637], [-3.904, 2.238, 18.639], [0.914, 1.279, 18.677], [-3.431, 5.602, 20.202], [1.401, 4.641, 20.207], [-5.336, 3.688, 20.22], [-0.536, 2.716, 20.27], [-0.985, 5.119, 20.99], [-0.068, 0.321, 21.004], [-2.935, 3.167, 21.015], [1.87, 2.269, 21.033]]}, "structure_relaxed_in_r2scan": {"lattice_angstrom": [[3.854, 3.854, 0.0], [-7.707, 3.854, 0.0], [1.767, -0.775, 36.254]], "species": ["Ru", "Ru", "Ru", "Ru", "Ru", "Ru", "Ru", "Ru", "P", "Ru", "Ru", "Ru", "P", "P", "Ru", "Ga", "Ga", "Ga", "P", "P", "P", "Ga", "Ga", "Ga", "P", "P", "P", "Ga", "Ga", "Ga", "P", "P", "P", "Ga", "Ga", "Ga", "P", "P", "P", "Ga", "Ga", "Ga", "P", "P", "P", "Ga", "Ga", "Ga", "P", "P", "P", "Ga", "Ga", "Ga", "P", "P", "P", "Ga", "Ga", "Ga", "P", "Ru", "P", "P", "Ru", "Ru", "Ru", "Ru", "Ru", "Ru", "Ru", "Ru", "Ru", "Ru", "Ru", "Ru", "Ru", "Ru", "Ru", "Ru", "Ru", "Ru", "Ru", "Ru", "Ru", "Ru", "Ru", "Ru", "Ru", "Ru", "Ru", "Ru", "Ru", "Ru", "Ru", "Ru"], "cartesian_positions_angstrom": [[-4.242, 7.308, -13.802], [-6.113, 5.411, -13.756], [-3.25, 2.477, -13.535], [-1.284, 4.445, -13.554], [-3.731, 4.936, -12.948], [-0.784, 1.999, -12.853], [-5.756, 3.038, -12.788], [1.164, 3.89, -12.622], [3.321, 3.829, -11.557], [-2.27, 3.495, -11.268], [1.32, 1.4, -11.134], [-0.51, 5.482, -10.868], [-4.52, 3.902, -10.904], [-0.086, 3.174, -10.694], [-3.438, 5.952, -10.538], [-2.49, 1.988, -9.072], [-5.312, 5.823, -8.818], [-1.795, 5.684, -8.685], [1.933, 3.943, -7.611], [-5.746, 3.878, -7.475], [-1.964, 3.736, -7.439], [-3.858, 3.854, -6.081], [-0.009, 0.036, -6.169], [0.027, 3.822, -6.164], [-3.854, 5.781, -4.769], [0.0, 1.927, -4.769], [-3.854, 1.927, -4.769], [-1.927, 1.927, -3.406], [-1.927, 5.781, -3.406], [1.927, 1.927, -3.406], [-1.927, 3.854, -2.044], [-5.781, 3.854, -2.044], [1.927, 3.854, -2.044], [0.0, 0.0, -0.681], [0.0, 3.854, -0.681], [-3.854, 3.854, -0.681], [0.0, 1.927, 0.681], [-3.854, 1.927, 0.681], [-3.854, 5.781, 0.681], [-1.927, 5.781, 2.044], [1.927, 1.927, 2.044], [-1.927, 1.927, 2.044], [-5.781, 3.854, 3.406], [1.927, 3.854, 3.406], [-1.927, 3.854, 3.406], [0.0, 3.854, 4.769], [-3.854, 3.854, 4.769], [0.0, 0.0, 4.769], [-3.87, 1.939, 6.126], [-3.827, 5.78, 6.135], [-0.025, 1.929, 6.141], [-5.77, 5.795, 7.444], [-1.969, 2.041, 7.506], [-1.912, 5.714, 7.538], [1.797, 3.904, 8.748], [-5.801, 3.847, 8.798], [-1.964, 3.871, 9.001], [3.734, 3.913, 9.912], [0.054, 3.851, 10.273], [-4.928, 3.538, 10.931], [-3.753, 5.879, 11.288], [-2.396, 4.019, 11.334], [0.264, 1.624, 11.701], [-3.293, 1.893, 11.71], [0.405, 3.633, 12.927], [-2.418, 6.497, 13.002], [-4.335, 4.647, 13.139], [-1.502, 1.747, 13.135], [0.939, 1.212, 13.882], [2.834, 3.178, 13.954], [-3.921, 2.176, 13.949], [-1.942, 4.156, 13.986], [1.39, 4.614, 15.503], [-0.497, 2.692, 15.479], [-5.328, 3.646, 15.482], [-3.391, 5.58, 15.512], [-0.043, 0.276, 16.237], [1.904, 2.214, 16.246], [-2.919, 3.174, 16.255], [-0.995, 5.102, 16.298], [-4.37, 4.615, 17.836], [0.452, 3.646, 17.865], [-2.448, 6.555, 17.857], [-1.474, 1.725, 17.849], [-1.954, 4.131, 18.665], [2.858, 3.173, 18.641], [-3.89, 2.211, 18.65], [0.927, 1.252, 18.681], [-3.419, 5.578, 20.202], [1.41, 4.616, 20.224], [-5.331, 3.662, 20.242], [-0.513, 2.692, 20.282], [-0.966, 5.085, 21.027], [-0.077, 0.299, 21.036], [-2.914, 3.136, 21.019], [1.889, 2.236, 21.054]]}}, {"contact_face": "(0001)", "contact_strains_percent": [4.5, -3.8], "area_angstrom2": 89.1, "formula": "Ga48P55Ru98", "electron_barrier_eV": 1.26, "hole_barrier_eV": 0.97, "interface_energy_J_per_m2": 1.28, "k_mesh": [6, 2, 1], "largest_force_eV_per_angstrom": 0.091, "relaxation_settled": true, "thickest_mixed_layer_angstrom": 1.0, "contact_atoms": 98, "contact_atoms_over_3.6_angstrom_from_the_semiconductors": 65, "structure_from_the_learned_potential": {"lattice_angstrom": [[3.854, 3.854, 0.0], [-11.561, 11.561, 0.0], [4.745, -1.144, 38.184]], "species": ["Ru", "Ru", "Ru", "Ru", "Ru", "Ru", "Ru", "Ru", "Ru", "Ru", "Ru", "Ru", "Ru", "Ru", "P", "Ru", "Ru", "Ru", "Ru", "Ru", "Ru", "Ru", "Ru", "Ru", "Ru", "Ru", "Ru", "Ru", "P", "P", "P", "P", "P", "P", "Ga", "Ga", "Ga", "Ga", "Ga", "Ga", "P", "P", "P", "P", "P", "P", "Ga", "Ga", "Ga", "Ga", "Ga", "Ga", "P", "P", "P", "P", "P", "P", "Ga", "Ga", "Ga", "Ga", "Ga", "Ga", "P", "P", "P", "P", "P", "P", "Ga", "Ga", "Ga", "Ga", "Ga", "Ga", "P", "P", "P", "P", "P", "P", "Ga", "Ga", "Ga", "Ga", "Ga", "Ga", "P", "P", "P", "P", "P", "P", "Ga", "Ga", "Ga", "Ga", "Ga", "Ga", "P", "P", "P", "P", "P", "P", "Ga", "Ga", "Ga", "Ga", "Ga", "Ga", "P", "P", "P", "P", "P", "P", "Ga", "Ga", "Ga", "Ga", "Ga", "Ru", "Ga", "P", "P", "P", "P", "P", "P", "Ru", "Ru", "Ru", "Ru", "Ru", "Ru", "Ru", "Ru", "Ru", "Ru", "Ru", "Ru", "Ru", "Ru", "Ru", "Ru", "Ru", "Ru", "Ru", "Ru", "Ru", "Ru", "Ru", "Ru", "Ru", "Ru", "Ru", "Ru", "Ru", "Ru", "Ru", "Ru", "Ru", "Ru", "Ru", "Ru", "Ru", "Ru", "Ru", "Ru", "Ru", "Ru", "Ru", "Ru", "Ru", "Ru", "Ru", "Ru", "Ru", "Ru", "Ru", "Ru", "Ru", "Ru", "Ru", "Ru", "Ru", "Ru", "Ru", "Ru", "Ru", "Ru", "Ru", "Ru", "Ru", "Ru", "Ru", "Ru", "Ru", "Ru"], "cartesian_positions_angstrom": [[-7.296, 11.417, -14.533], [-4.695, 10.703, -14.225], [-9.212, 9.503, -14.215], [-9.354, 12.894, -14.302], [1.641, 3.891, -14.183], [-4.07, 8.091, -14.147], [1.008, 6.614, -14.113], [-6.04, 6.166, -14.138], [-6.657, 8.802, -14.217], [-3.47, 5.404, -14.096], [-7.438, 14.871, -14.307], [-0.954, 4.669, -14.106], [-1.526, 7.318, -14.059], [-0.318, 1.978, -14.135], [-5.786, 11.654, -12.419], [0.601, 5.044, -12.114], [-7.597, 10.187, -12.2], [-7.558, 13.122, -12.44], [-2.642, 8.578, -12.029], [-4.591, 6.636, -12.069], [-9.705, 11.354, -12.337], [-1.28, 3.097, -12.017], [1.326, 2.333, -12.078], [-0.054, 7.659, -11.843], [-1.983, 5.79, -11.898], [3.197, 4.152, -11.866], [-3.528, 11.356, -11.79], [-5.18, 9.112, -12.069], [-3.801, 5.496, -10.268], [-0.17, 1.942, -10.307], [-7.753, 13.947, -10.355], [-0.051, 6.044, -10.193], [-3.742, 9.672, -10.227], [-7.621, 9.212, -10.17], [1.898, 1.986, -8.983], [-1.936, 5.766, -8.818], [-9.637, 9.672, -8.964], [-5.722, 9.562, -8.84], [1.859, 5.833, -8.786], [-5.711, 5.726, -8.812], [-9.612, 11.599, -7.574], [-5.816, 11.568, -7.555], [1.901, 3.854, -7.512], [-1.911, 3.875, -7.43], [-1.94, 7.677, -7.45], [-5.74, 7.661, -7.46], [-7.733, 7.71, -6.16], [-7.711, 11.564, -6.15], [-0.003, 7.706, -6.108], [-3.85, 7.705, -6.09], [0.017, 0.003, -6.169], [0.023, 3.855, -6.101], [-7.708, 9.634, -4.769], [-7.708, 13.488, -4.769], [-3.854, 5.781, -4.769], [-3.854, 9.634, -4.769], [0.0, 1.927, -4.769], [0.0, 5.781, -4.769], [-5.781, 5.781, -3.406], [-5.781, 9.634, -3.406], [1.927, 5.781, -3.406], [-1.927, 5.781, -3.406], [-9.634, 9.634, -3.406], [1.927, 1.927, -3.406], [-5.781, 7.708, -2.044], [-5.781, 11.561, -2.044], [-1.927, 3.854, -2.044], [-1.927, 7.708, -2.044], [-9.634, 11.561, -2.044], [1.927, 3.854, -2.044], [0.0, 7.708, -0.681], [-3.854, 7.708, -0.681], [0.0, 0.0, -0.681], [0.0, 3.854, -0.681], [-3.854, 11.561, -0.681], [-7.708, 11.561, -0.681], [-3.854, 5.781, 0.681], [-3.854, 9.634, 0.681], [0.0, 1.927, 0.681], [0.0, 5.781, 0.681], [-7.708, 9.634, 0.681], [-7.708, 13.488, 0.681], [1.927, 5.781, 2.044], [-1.927, 5.781, 2.044], [-9.634, 9.634, 2.044], [1.927, 1.927, 2.044], [-5.781, 5.781, 2.044], [-5.781, 9.634, 2.044], [-1.927, 3.854, 3.406], [-1.927, 7.708, 3.406], [-9.634, 11.561, 3.406], [1.927, 3.854, 3.406], [-5.781, 7.708, 3.406], [-5.781, 11.561, 3.406], [0.0, 0.0, 4.769], [0.0, 3.854, 4.769], [-3.854, 11.561, 4.769], [-7.708, 11.561, 4.769], [0.0, 7.708, 4.769], [-3.854, 7.708, 4.769], [0.043, 1.919, 6.185], [0.049, 5.759, 6.129], [-7.753, 9.65, 6.148], [-7.742, 13.49, 6.196], [-3.854, 5.788, 6.081], [-3.869, 9.633, 6.076], [-1.941, 9.648, 7.385], [-1.916, 5.772, 7.398], [-5.781, 9.657, 7.419], [1.971, 5.686, 7.546], [-9.673, 9.702, 7.572], [-9.632, 13.496, 7.677], [-5.786, 7.706, 8.729], [-1.921, 7.729, 8.704], [-1.996, 3.861, 8.745], [-5.724, 11.534, 8.818], [-9.749, 11.545, 9.14], [2.076, 3.864, 9.126], [-3.844, 7.682, 10.002], [-0.114, 4.032, 10.105], [-3.778, 11.52, 10.154], [-3.905, 3.936, 10.121], [-7.578, 11.368, 10.251], [-11.519, 11.457, 10.817], [-9.554, 13.396, 11.323], [-6.785, 13.265, 11.541], [-3.922, 9.539, 11.439], [-0.513, 5.942, 11.479], [-3.81, 5.858, 11.514], [-0.479, 2.202, 11.619], [-7.402, 9.44, 11.822], [-2.186, 6.12, 13.109], [-5.434, 9.408, 13.148], [-5.39, 13.041, 13.354], [-7.329, 7.424, 13.104], [-0.299, 8.045, 13.268], [-10.01, 11.744, 13.331], [2.809, 4.696, 13.407], [-1.618, 3.486, 13.346], [-4.8, 6.861, 13.337], [-2.865, 8.79, 13.355], [0.931, 2.844, 13.428], [-7.362, 11.123, 13.53], [-8.067, 13.743, 13.35], [0.343, 5.458, 13.499], [-5.076, 11.056, 15.194], [-1.815, 7.627, 15.396], [-9.034, 10.68, 15.464], [-6.964, 9.146, 15.349], [-3.758, 5.738, 15.395], [-4.384, 8.431, 15.379], [-1.233, 5.027, 15.447], [-0.601, 2.392, 15.481], [-6.334, 6.527, 15.366], [-7.684, 15.179, 15.507], [0.737, 6.993, 15.465], [-9.62, 13.218, 15.479], [-7.079, 12.663, 15.509], [1.346, 4.293, 15.564], [-4.185, 4.255, 17.562], [-2.264, 6.168, 17.558], [-4.797, 6.952, 17.544], [-7.245, 7.693, 17.515], [-2.857, 8.885, 17.538], [-5.312, 9.661, 17.472], [-7.53, 10.957, 17.507], [-10.085, 11.67, 17.652], [-5.581, 12.872, 17.534], [-8.166, 13.605, 17.642], [0.871, 2.767, 17.654], [-1.654, 3.517, 17.626], [2.812, 4.723, 17.657], [0.26, 5.45, 17.623], [0.696, 6.939, 19.749], [-1.232, 5.008, 19.743], [-3.757, 5.777, 19.666], [-6.304, 6.494, 19.719], [-1.83, 7.692, 19.656], [-4.386, 8.436, 19.679], [-6.642, 9.693, 19.66], [-9.086, 10.451, 19.693], [-4.723, 11.607, 19.691], [-7.159, 12.387, 19.686], [-9.678, 13.165, 19.792], [-0.628, 2.35, 19.785], [-7.753, 15.095, 19.786], [1.297, 4.273, 19.776], [-4.217, 4.232, 21.837], [-2.266, 6.148, 21.84], [-4.766, 6.831, 21.785], [-6.981, 8.211, 21.754], [-2.893, 8.668, 21.762], [-5.034, 10.1, 21.774], [-7.597, 10.9, 21.809], [-10.112, 11.628, 21.907], [-5.682, 12.809, 21.826], [-8.176, 13.563, 21.905], [0.847, 2.755, 21.945], [-1.666, 3.477, 21.906], [2.773, 4.685, 21.935], [0.246, 5.402, 21.913]]}, "structure_relaxed_in_r2scan": {"lattice_angstrom": [[3.854, 3.854, 0.0], [-11.561, 11.561, 0.0], [4.772, -1.103, 38.141]], "species": ["Ru", "Ru", "Ru", "Ru", "Ru", "Ru", "Ru", "Ru", "Ru", "Ru", "Ru", "Ru", "Ru", "Ru", "P", "Ru", "Ru", "Ru", "Ru", "Ru", "Ru", "Ru", "Ru", "Ru", "Ru", "Ru", "Ru", "Ru", "P", "P", "P", "P", "P", "P", "Ga", "Ga", "Ga", "Ga", "Ga", "Ga", "P", "P", "P", "P", "P", "P", "Ga", "Ga", "Ga", "Ga", "Ga", "Ga", "P", "P", "P", "P", "P", "P", "Ga", "Ga", "Ga", "Ga", "Ga", "Ga", "P", "P", "P", "P", "P", "P", "Ga", "Ga", "Ga", "Ga", "Ga", "Ga", "P", "P", "P", "P", "P", "P", "Ga", "Ga", "Ga", "Ga", "Ga", "Ga", "P", "P", "P", "P", "P", "P", "Ga", "Ga", "Ga", "Ga", "Ga", "Ga", "P", "P", "P", "P", "P", "P", "Ga", "Ga", "Ga", "Ga", "Ga", "Ga", "P", "P", "P", "P", "P", "P", "Ga", "Ga", "Ga", "Ga", "Ga", "Ru", "Ga", "P", "P", "P", "P", "P", "P", "Ru", "Ru", "Ru", "Ru", "Ru", "Ru", "Ru", "Ru", "Ru", "Ru", "Ru", "Ru", "Ru", "Ru", "Ru", "Ru", "Ru", "Ru", "Ru", "Ru", "Ru", "Ru", "Ru", "Ru", "Ru", "Ru", "Ru", "Ru", "Ru", "Ru", "Ru", "Ru", "Ru", "Ru", "Ru", "Ru", "Ru", "Ru", "Ru", "Ru", "Ru", "Ru", "Ru", "Ru", "Ru", "Ru", "Ru", "Ru", "Ru", "Ru", "Ru", "Ru", "Ru", "Ru", "Ru", "Ru", "Ru", "Ru", "Ru", "Ru", "Ru", "Ru", "Ru", "Ru", "Ru", "Ru", "Ru", "Ru", "Ru", "Ru"], "cartesian_positions_angstrom": [[-7.277, 11.42, -14.498], [-4.717, 10.73, -14.21], [-9.214, 9.532, -14.17], [-9.397, 12.824, -14.272], [1.62, 3.845, -14.169], [-4.111, 8.078, -14.14], [0.991, 6.584, -14.124], [-6.056, 6.157, -14.16], [-6.667, 8.814, -14.205], [-3.492, 5.402, -14.113], [-7.458, 14.825, -14.289], [-0.98, 4.634, -14.118], [-1.543, 7.301, -14.072], [-0.335, 1.96, -14.152], [-5.783, 11.65, -12.364], [0.562, 5.02, -12.132], [-7.584, 10.188, -12.202], [-7.607, 13.087, -12.411], [-2.661, 8.541, -12.072], [-4.602, 6.611, -12.082], [-9.752, 11.296, -12.264], [-1.307, 3.09, -12.045], [1.304, 2.294, -12.09], [-0.07, 7.641, -11.848], [-2.005, 5.768, -11.976], [3.172, 4.134, -11.844], [-3.506, 11.37, -11.795], [-5.171, 9.103, -12.053], [-3.822, 5.495, -10.258], [-0.208, 1.958, -10.302], [-7.748, 13.98, -10.33], [-0.004, 6.04, -10.171], [-3.7, 9.665, -10.237], [-7.614, 9.217, -10.162], [1.879, 1.996, -8.986], [-1.925, 5.768, -8.86], [-9.629, 9.681, -8.964], [-5.707, 9.577, -8.854], [1.871, 5.839, -8.747], [-5.688, 5.725, -8.788], [-9.612, 11.606, -7.575], [-5.811, 11.576, -7.558], [1.899, 3.854, -7.501], [-1.91, 3.899, -7.435], [-1.941, 7.664, -7.459], [-5.735, 7.677, -7.468], [-7.728, 7.713, -6.165], [-7.712, 11.564, -6.153], [-0.005, 7.706, -6.115], [-3.849, 7.703, -6.094], [0.018, -0.0, -6.172], [0.017, 3.857, -6.102], [-7.708, 9.634, -4.769], [-7.708, 13.488, -4.769], [-3.854, 5.781, -4.769], [-3.854, 9.634, -4.769], [0.0, 1.927, -4.769], [0.0, 5.781, -4.769], [-5.781, 5.781, -3.406], [-5.781, 9.634, -3.406], [1.927, 5.781, -3.406], [-1.927, 5.781, -3.406], [-9.634, 9.634, -3.406], [1.927, 1.927, -3.406], [-5.781, 7.708, -2.044], [-5.781, 11.561, -2.044], [-1.927, 3.854, -2.044], [-1.927, 7.708, -2.044], [-9.634, 11.561, -2.044], [1.927, 3.854, -2.044], [0.0, 7.708, -0.681], [-3.854, 7.708, -0.681], [0.0, 0.0, -0.681], [0.0, 3.854, -0.681], [-3.854, 11.561, -0.681], [-7.708, 11.561, -0.681], [-3.854, 5.781, 0.681], [-3.854, 9.634, 0.681], [0.0, 1.927, 0.681], [0.0, 5.781, 0.681], [-7.708, 9.634, 0.681], [-7.708, 13.488, 0.681], [1.927, 5.781, 2.044], [-1.927, 5.781, 2.044], [-9.634, 9.634, 2.044], [1.927, 1.927, 2.044], [-5.781, 5.781, 2.044], [-5.781, 9.634, 2.044], [-1.927, 3.854, 3.406], [-1.927, 7.708, 3.406], [-9.634, 11.561, 3.406], [1.927, 3.854, 3.406], [-5.781, 7.708, 3.406], [-5.781, 11.561, 3.406], [0.0, 0.0, 4.769], [0.0, 3.854, 4.769], [-3.854, 11.561, 4.769], [-7.708, 11.561, 4.769], [0.0, 7.708, 4.769], [-3.854, 7.708, 4.769], [0.046, 1.915, 6.187], [0.047, 5.755, 6.13], [-7.749, 9.649, 6.15], [-7.726, 13.491, 6.195], [-3.853, 5.79, 6.084], [-3.866, 9.634, 6.08], [-1.94, 9.645, 7.39], [-1.918, 5.76, 7.402], [-5.78, 9.645, 7.423], [1.971, 5.661, 7.552], [-9.663, 9.705, 7.59], [-9.617, 13.483, 7.678], [-5.776, 7.701, 8.747], [-1.902, 7.727, 8.706], [-1.999, 3.845, 8.751], [-5.717, 11.521, 8.83], [-9.713, 11.556, 9.164], [2.091, 3.832, 9.14], [-3.818, 7.67, 9.992], [-0.1, 4.037, 10.087], [-3.778, 11.537, 10.157], [-3.899, 3.937, 10.14], [-7.56, 11.387, 10.27], [-11.468, 11.498, 10.818], [-9.604, 13.397, 11.324], [-6.799, 13.319, 11.549], [-3.933, 9.532, 11.431], [-0.548, 5.934, 11.46], [-3.826, 5.868, 11.515], [-0.536, 2.237, 11.61], [-7.431, 9.425, 11.805], [-2.193, 6.106, 13.127], [-5.458, 9.338, 13.117], [-5.404, 13.034, 13.339], [-7.368, 7.386, 13.096], [-0.303, 8.04, 13.286], [-10.018, 11.761, 13.35], [2.812, 4.715, 13.412], [-1.64, 3.483, 13.359], [-4.844, 6.817, 13.332], [-2.905, 8.756, 13.368], [0.888, 2.841, 13.438], [-7.38, 11.119, 13.482], [-8.094, 13.757, 13.354], [0.325, 5.454, 13.487], [-5.17, 10.996, 15.112], [-1.825, 7.629, 15.396], [-9.014, 10.691, 15.451], [-7.006, 9.112, 15.362], [-3.787, 5.738, 15.42], [-4.407, 8.366, 15.376], [-1.238, 5.016, 15.452], [-0.606, 2.399, 15.499], [-6.383, 6.503, 15.348], [-7.662, 15.181, 15.5], [0.727, 6.987, 15.468], [-9.614, 13.229, 15.485], [-7.066, 12.663, 15.512], [1.341, 4.307, 15.548], [-4.202, 4.251, 17.537], [-2.279, 6.165, 17.541], [-4.83, 6.933, 17.527], [-7.321, 7.604, 17.491], [-2.891, 8.871, 17.52], [-5.378, 9.567, 17.396], [-7.493, 10.988, 17.482], [-10.057, 11.688, 17.635], [-5.556, 12.896, 17.527], [-8.157, 13.628, 17.612], [0.87, 2.782, 17.63], [-1.669, 3.526, 17.6], [2.814, 4.735, 17.614], [0.255, 5.458, 17.594], [0.697, 6.952, 19.732], [-1.231, 5.024, 19.722], [-3.758, 5.788, 19.663], [-6.296, 6.51, 19.671], [-1.834, 7.699, 19.644], [-4.387, 8.448, 19.654], [-6.616, 9.724, 19.656], [-9.068, 10.457, 19.677], [-4.703, 11.633, 19.712], [-7.14, 12.405, 19.66], [-9.671, 13.187, 19.761], [-0.618, 2.358, 19.762], [-7.74, 15.119, 19.761], [1.305, 4.288, 19.746], [-4.217, 4.269, 21.823], [-2.261, 6.197, 21.826], [-4.768, 6.895, 21.76], [-7.017, 8.206, 21.748], [-2.886, 8.733, 21.73], [-5.068, 10.071, 21.75], [-7.603, 10.933, 21.81], [-10.117, 11.65, 21.888], [-5.692, 12.833, 21.819], [-8.177, 13.585, 21.869], [0.848, 2.79, 21.933], [-1.672, 3.498, 21.88], [2.772, 4.706, 21.912], [0.254, 5.438, 21.893]]}}], "notes_on_the_results": {"notes": ["in cells 1, 2, 3 and 4 the two interfaces together are rich in the semiconductor's anions, as the search could choose among a face's endings and add atoms; a real contact with fewer to draw on could have another barrier", "in 1 of its 4 cells the two crystals have mixed, so the interface isn't abrupt: the barrier there is that of the mixed layer found, and not of the contact's own crystal and face, and the interface energy includes the heat of that reaction, as far as this thin cell and short search let it go", "the search could add or remove atoms at the chemical potentials given, as if from a reservoir, and the interface energy includes what that gained; had the two crystals been their only source, with pure elements left over, the same cells would give 1.52 J/m², or less if those elements reacted in turn"]}, "run_times": ["structure search with the learned potential PET-MAD, 6 runs (96 to 223 atoms): 683 to 1,728 s each on 16 vCPUs (AMD EPYC, Intel Xeon).", "r²SCAN relaxation in our DFT code, 3 runs (96 to 182 atoms): 162 to 936 s each on 16 vCPUs (AMD EPYC, Intel Xeon).", "r²SCAN single point in our DFT code (182 atoms): 244 s on 60 vCPUs (AMD EPYC).", "r²SCAN single point in our DFT code, 2 runs (96 to 157 atoms): 228 to 251 s each on 16 vCPUs (AMD EPYC, Intel Xeon).", "r²SCAN relaxation in our DFT code (201 atoms): 638 s on 60 vCPUs (AMD EPYC).", "r²SCAN single point in our DFT code (201 atoms): 191 s on 60 vCPUs (AMD EPYC)."]}